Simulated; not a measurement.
{"material": "amorphous InGaZnO₄", "defect": "N in place of O", "method": "These results are calculated by density functional theory, in the hybrid HSE06 unless a key names another functional. The film is modelled by 6 periodic cells, with no surface, which were chosen from 8 for a low energy and a wide gap. First the learned potential PET-MAD-S 1.6 quenched them from the melt at about 60 K/ps, with springs to keep hot anions from pairing. r²SCAN then aged each by keeping whichever of over 100 local disturbances lowered it, and r²SCAN+rVV10 relaxed it to zero stress. Plain r²SCAN then relaxed its atoms once more. Each site is a random O atom of a cell. The film only relaxes about the defect, and isn't melted or annealed with it, so an impurity that was there during growth may be bonded otherwise. Our plane-wave PAW DFT code relaxed each charge at fixed volume and spin, first in r²SCAN (500 eV) from distorted starts and from the neighbouring charges' structures, and then in HSE06 (450 eV) from the best of those, at the k-point (¼, ¼, ¼), with Γ too for the band edges. Spin–orbit coupling and zero-point motion are left out. Charged cells have Kumagai and Oba's correction, and vertical levels that of Gake et al., both in our own code, with the film's dielectric constants from perturbation theory in r²SCAN, at Γ in one to three of its cells.", "known_error": "In our tests, mostly on vacancies, H and main-group guests in oxides and nitrides, a site's thermodynamic level in HSE06 moved by 0.05 eV in VASP at the same structures (root mean square), by 0.2 in a cell four times as large, and by 0.2 with 60% more starts, which moved a mean of six sites by 0.1. Most hardly moved, and a few by 1 eV or more. Those starts moved HSE06's vertical levels by 0.4 eV, and formation energies in both HSE06 and r²SCAN by 0.2, apart from two sites in Si₃N₄. Where we compared them, HSE06's gaps of such cells lay from about 1.5 eV under measured ones (SiO₂ and AlN) to about 1 over (Nb₂O₅), so whether a level near an edge is in a real film's gap isn't settled.", "check_against_measurements": "In HSE06, eleven vertical levels in amorphous oxides were 0.9 eV from measured absorption, photoemission and detrapping energies (root mean square), which misses our bar of 0.6, though an absorption also has the attraction that these leave out. The error in a change was 1.2 eV, against 2.1 for predicting none. HSE06's thermodynamic levels in two silicate glasses failed against redox potentials in melts: under 80% of pairs were in order, and changes were worse than predicting none. A melt compensates each charge and these cells don't, and the errors follow the defect's charge, by about 1 eV for each unit.", "definitions": "A level is the Fermi level at which two relaxed charges are equal in energy, whatever barrier lies between them. A vertical level keeps the atoms of its first charge, and has no attraction between electron and hole. Each method's edges are its own highest filled and lowest empty levels of the same cell with nothing added. They can be tail states, and they and the film's own traps can lie on the miscoordinated atoms that a fast quench leaves. U is the level at which a charge gains an electron less that at which it loses one. It is given only at sites where every carrier is on or beside the defect, so its mean needn't be the difference of the mean levels. A carrier counts as spread if under about half of it lies in a sphere of 15 atoms' volume. So small a cell can't hold a shallow, hydrogen-like state. A state with no unpaired electron is spin-restricted. Each method has its own state of each charge, which is the lowest that it found, except that one with a spread carrier has to be 0.7 eV lower to count, and one with a carrier trapped elsewhere 0.5 eV. Charges that weren't tried can be lower, as the film itself can trap further carriers. A bond is any contact within 0.45 Å of the covalent radii's sum that no third atom bridges at over 80°. Formation energies have the Fermi level at the method's own valence edge, and exchange atoms with N₂ molecules and O₂ molecules. They leave out what the glass itself gained, where undoing the defect shows a gain. An atom's spin or share is that in its Voronoi cell.", "charges_tried": ["+1", "0", "−1"], "site": "2 of 6", "place_angstrom": [1.7, 10.01, 4.28], "bonds_of_the_O_that_was_there_in_r2scan": "Ga at 1.86, Ga at 1.93, In at 2.24 Å", "the_host_cells_atoms_by_number_of_bonds_in_r2scan": {"Ga": {"4": 6, "5": 8, "6": 1}, "In": {"5": 10, "6": 5}, "O": {"3": 24, "4": 36}, "Zn": {"4": 9, "5": 6}}, "structure_before_relaxing_made_from_the_r2scan_host": {"lattice_angstrom": [[10.762, 0.066, 0.097], [0.063, 10.805, 0.177], [0.095, 0.18, 10.939]], "positions_angstrom": {"Ga1": [2.59, 1.94, 9.95], "Ga2": [9.46, 5.18, 1.3], "Ga3": [8.39, 5.13, 3.94], "Ga4": [1.26, 4.55, 8.1], "Ga5": [6.29, 9.72, 11.12], "Ga6": [4.01, 0.73, 1.12], "Ga7": [6.74, 2.55, 2.58], "Ga8": [10.68, 6.8, 5.81], "Ga9": [8.2, 8.57, 4.91], "Ga10": [0.87, 7.82, 10.65], "Ga11": [3.27, 10.95, 4.59], "Ga12": [10.82, 9.31, 8.26], "Ga13": [5.03, 8.96, 6.16], "Ga14": [10.84, 10.17, 5.41], "Ga15": [7.65, 3.0, 7.92], "In16": [9.28, 6.02, 9.02], "In17": [0.11, 2.49, 3.29], "In18": [4.53, 4.32, 8.61], "In19": [1.58, 4.73, 0.12], "In20": [3.79, 6.86, 1.08], "In21": [5.02, 1.25, 7.4], "In22": [2.47, 7.81, 7.76], "In23": [6.45, 4.66, 0.59], "In24": [7.12, 6.26, 6.6], "In25": [5.58, 7.35, 9.18], "In26": [9.94, 1.98, 0.24], "In27": [10.5, 1.49, 8.12], "In28": [7.66, 9.73, 8.04], "In29": [9.11, 10.71, 2.88], "In30": [1.54, -0.77, 1.87], "O31": [0.79, 1.58, 9.8], "O32": [6.65, 2.2, 6.33], "O33": [8.01, 4.81, 7.81], "O34": [10.56, 5.55, 7.14], "O35": [3.7, 5.92, 4.23], "O36": [1.93, 3.27, 3.97], "O37": [2.5, 5.78, 7.56], "O38": [8.74, 2.41, 9.47], "O39": [5.19, 3.3, 3.35], "O40": [0.21, 6.23, 1.0], "O41": [3.24, 0.99, 2.78], "O42": [0.17, 4.73, 9.59], "O43": [0.91, 6.65, 4.17], "O44": [9.47, 10.35, 9.03], "O45": [2.45, 6.85, 10.43], "O46": [6.78, 5.02, 4.88], "O47": [5.78, 6.3, 1.88], "O48": [5.98, 2.78, 8.81], "O49": [10.55, 3.63, 1.44], "O50": [3.52, 1.16, 5.84], "O51": [9.92, 0.97, 4.46], "O52": [4.34, 8.73, 8.19], "O53": [4.11, 3.74, 6.53], "O54": [4.89, 8.53, 10.82], "O55": [5.25, 6.01, 7.52], "O56": [10.02, 9.07, 4.0], "O57": [6.51, 7.97, 5.59], "O58": [0.98, 3.03, 7.03], "O59": [4.65, 9.75, 4.46], "O60": [8.87, 6.41, 2.65], "O61": [7.66, 8.47, 0.38], "O62": [3.41, 2.37, 0.53], "O63": [7.3, 1.08, 3.52], "O64": [8.87, 6.82, 5.34], "O65": [8.54, 0.46, 0.73], "O66": [9.07, 2.29, 6.86], "O67": [7.85, 4.05, 2.41], "O68": [2.81, 10.54, 0.41], "O69": [7.53, 7.61, 8.38], "O70": [5.66, 10.69, 1.51], "O71": [9.84, 4.11, 4.41], "O72": [6.04, 10.35, 6.89], "O73": [6.3, 2.59, 0.79], "O74": [10.92, 0.94, 1.97], "O75": [0.5, 8.24, 6.59], "O76": [1.64, 9.1, 9.21], "O77": [10.29, 7.79, 9.43], "O78": [2.63, 3.78, 9.35], "O79": [3.59, 0.92, 8.82], "O80": [8.37, 5.52, 10.86], "O81": [0.57, 10.71, 7.01], "O82": [2.87, 4.91, 1.76], "O83": [3.44, 7.96, 5.93], "O84": [5.09, 5.59, 10.27], "O85": [6.61, 10.75, 9.64], "O86": [8.71, 9.92, 6.14], "O87": [10.83, 8.96, 1.07], "O88": [7.55, 9.1, 3.23], "O89": [2.63, 8.15, 2.28], "Zn90": [9.31, 9.74, 10.92], "Zn91": [3.38, 3.04, 2.48], "Zn92": [2.5, 2.79, 5.85], "Zn93": [7.36, 7.53, 2.01], "Zn94": [2.01, 5.19, 3.55], "Zn95": [7.1, 1.61, 10.35], "Zn96": [2.75, 7.88, 4.16], "Zn97": [6.07, 10.35, 3.41], "Zn98": [5.56, 3.35, 5.28], "Zn99": [5.35, 5.39, 3.52], "Zn100": [10.04, 3.86, 6.28], "Zn101": [10.63, 7.55, 2.73], "Zn102": [8.13, 1.13, 5.47], "Zn103": [3.49, 9.87, 9.66], "Zn104": [3.84, 5.79, 6.11], "N105": [1.7, 10.01, 4.28]}}, "gap_in_hse06_ev": 2.61, "gap_in_r2scan_ev": 1.39, "levels": [{"charges": "+1/0", "above_valence_edge_in_hse06_ev": 1.54, "below_conduction_edge_in_hse06_ev": 1.07, "above_valence_edge_in_r2scan_ev": 0.46}, {"charges": "0/−1", "above_valence_edge_in_hse06_ev": 1.6, "below_conduction_edge_in_hse06_ev": 1.02, "above_valence_edge_in_r2scan_ev": 0.81}], "vertical_levels": [{"from_charge": "0", "to_charge": "−1", "above_valence_edge_in_hse06_ev": 2.95, "below_conduction_edge_in_hse06_ev": -0.34, "notes_on_hse06": ["Here it lies within the conduction band."]}, {"from_charge": "−1", "to_charge": "0", "above_valence_edge_in_hse06_ev": 0.48, "below_conduction_edge_in_hse06_ev": 2.14}], "u_by_charge_in_hse06_ev": {"0": 0.05}, "states_in_hse06": [{"charge": "+1", "unpaired_electrons": 0, "carriers": "on or beside the defect", "lowest_of_the_charges_tried_at_fermi_levels": "below 1.54 eV", "formation_energy_in_hse06_ev": 3.12, "formation_energy_in_r2scan_ev": 4.12, "correction_included_in_hse06_ev": 0.1, "bonds_of_the_added_N": "O at 1.51, Ga at 1.90, Zn at 2.00, In at 2.24 Å", "new_bonds_between_anions": ["O56–N105 at 1.51 Å"], "other_minima": [{"uncorrected_energy_over_this_in_hse06_ev": 1.19, "unpaired_electrons": 2, "carriers": "some trapped elsewhere in the film"}], "unpaired_electrons_tried_in_either_method": [0, 2], "starts": {"HSE06": 2, "r²SCAN": 13}, "largest_force_ev_per_angstrom": 0.033, "relaxed_positions_of_atoms_that_moved_over_0.15_angstrom": {"Ga3": [8.29, 4.91, 3.88], "Ga7": [6.55, 2.28, 2.54], "Ga11": [4.03, 11.57, 4.38], "Ga14": [10.69, 10.43, 5.59], "In18": [4.61, 4.26, 8.74], "In21": [5.01, 1.38, 7.3], "In22": [2.5, 7.84, 7.58], "In23": [6.43, 4.69, 0.8], "O32": [6.58, 2.4, 6.2], "O35": [4.11, 5.24, 4.43], "O39": [4.92, 2.38, 3.53], "O41": [2.95, 0.67, 2.7], "O43": [0.99, 6.48, 4.29], "O47": [5.78, 6.49, 2.06], "O50": [3.43, 1.03, 5.87], "O52": [4.37, 8.74, 8.02], "O53": [4.08, 3.53, 6.75], "O56": [10.32, 8.99, 3.66], "O57": [6.37, 7.85, 5.38], "O59": [4.78, 9.92, 4.43], "O60": [8.89, 6.22, 2.68], "O63": [7.34, 0.92, 3.45], "O67": [7.46, 3.9, 2.56], "O69": [7.43, 7.7, 8.29], "O83": [3.51, 7.86, 5.72], "O86": [8.82, 9.85, 6.05], "O87": [10.9, 9.03, 0.89], "O88": [7.79, 8.99, 3.23], "Zn92": [2.45, 2.67, 5.96], "Zn93": [7.55, 7.46, 1.92], "Zn94": [2.28, 5.17, 3.71], "Zn96": [2.3, 8.2, 4.29], "Zn97": [6.23, 10.1, 3.26], "Zn98": [5.38, 3.62, 5.16], "Zn99": [5.55, 6.43, 4.0], "Zn101": [10.89, 7.34, 2.72], "Zn102": [7.99, 1.31, 5.36], "Zn104": [3.81, 5.66, 6.24], "N105": [0.84, 9.55, 4.05]}}, {"charge": "0", "unpaired_electrons": 1, "carriers": "on or beside the defect", "lowest_of_the_charges_tried_at_fermi_levels": "above 1.54 eV and below 1.60 eV", "formation_energy_in_hse06_ev": 4.66, "formation_energy_in_r2scan_ev": 4.58, "bonds_of_the_added_N": "Ga at 1.90, Ga at 1.98, In at 2.20 Å", "atoms_with_most_spin": [{"atom": "N105", "spin": 0.88}], "unpaired_electrons_tried_in_either_method": [1], "starts": {"HSE06": 1, "r²SCAN": 13}, "largest_force_ev_per_angstrom": 0.018, "relaxed_positions_of_atoms_that_moved_over_0.15_angstrom": {"O41": [3.58, 1.13, 2.87], "Zn96": [2.89, 7.77, 4.11], "N105": [1.67, 10.21, 4.21]}}, {"charge": "−1", "unpaired_electrons": 0, "lowest_of_the_charges_tried_at_fermi_levels": "above 1.60 eV", "formation_energy_in_hse06_ev": 6.26, "formation_energy_in_r2scan_ev": 5.39, "correction_included_in_hse06_ev": 0.12, "bonds_of_the_added_N": "Ga at 1.86, Ga at 1.88, Zn at 2.10, In at 2.13 Å", "unpaired_electrons_tried_in_either_method": [0], "starts": {"HSE06": 1, "r²SCAN": 8}, "largest_force_ev_per_angstrom": 0.021, "relaxed_positions_of_atoms_that_moved_over_0.15_angstrom": {"Ga13": [5.09, 8.92, 5.9], "Ga14": [10.99, 10.29, 5.29], "O33": [7.88, 4.81, 7.92], "O37": [2.36, 5.83, 7.42], "O39": [5.29, 3.43, 3.39], "O41": [3.69, 1.2, 2.86], "O52": [4.16, 8.71, 8.46], "O54": [4.96, 8.43, 10.96], "O57": [6.54, 7.88, 5.45], "O59": [4.74, 9.79, 4.31], "O62": [3.25, 2.34, 0.51], "O68": [2.83, 10.4, 0.57], "O70": [5.69, 10.8, 1.35], "O72": [5.88, 10.17, 6.97], "O86": [8.55, 9.95, 6.15], "O89": [2.45, 7.95, 2.29], "Zn96": [2.57, 8.06, 4.25], "Zn97": [6.11, 10.46, 3.25], "Zn103": [3.3, 9.89, 9.74]}}]}